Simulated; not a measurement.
{"formula": "BaCa2Ti2H14", "space_group": "I4/mmm", "property": "refractive index and optical absorption", "method": {"name": "r²SCAN by independent particles, moved to HSE06's gap, without excitons, local fields, phonons or spin–orbit coupling", "program": "dft", "known_error": "In our tests on 54 crystals with direct gaps over 1.2 eV, it missed the refractive index measured below the gap by 3% on average, while Abbe numbers were about a quarter too high, and absorption near the edge was often only half the measured."}, "notes": ["The onsets share the error of HSE06's gap. In our tests on 150 semiconductors to which it gave 1 to 4 eV, HSE06 missed the measured gap by 0.3 eV on average, and was up to about 1 eV too narrow in ionic ones.", "Coordinates of k are in the reciprocal axes of the conventional cell.", "The remaining notes are on the crystal's structure and ground state.", "The gap in r²SCAN is typically 20 to 30% too narrow, by our tests."], "caution": "Some of these results are doubtful; see the notes after them.", "values": {"refractive_index_at_long_wavelengths": 2.18, "electronic_permittivity": 4.75, "refractive_index_at_589_nm": 2.29, "refractive_index_at_589_nm_by_polarisation": {"across c": 2.18, "along c": 2.5}, "birefringence_at_long_wavelengths": 0.227, "birefringence_at_589_nm": 0.326, "abbe_number": null, "onset_of_direct_absorption_at_1_per_μm_eV": 3.3, "onset_above_band_gap_eV": 1.0, "onset_of_direct_absorption_at_10_per_μm_eV": 3.3, "direct_absorption_at_589_nm_per_μm": 0, "efficiency_of_an_ideal_solar_cell_0.5_μm_thick_by_direct_absorption_percent": 1.5}, "structure": {"cell": {"a": 5.191, "c": 13.646}, "sites": [["Ba", "2a", 0, 0, 0], ["Ca", "4d", 0, 0.5, 0.25], ["Ti", "4e", 0, 0, 0.4039], ["H", "4e", 0, 0, 0.2703], ["H", "8j", 0.2392, 0.5, 0], ["H", "16m", 0.2345, 0.2345, 0.3585]], "relaxed_in": "r²SCAN", "starting_structure": "a calculated one from the Open Quantum Materials Database"}, "ground_state": {"method": "r²SCAN", "program": "dft", "energy_above_hull_meV_per_atom": 0, "magnetic_order": "none"}, "notes_on_the_results": {"notes": ["Every transition is moved up by 0.75 eV, which makes the least direct gap 3.30 eV, as in HSE06. The band gap in HSE06 is 2.30 eV, and without phonons nothing is absorbed between the two.", "The transition across r²SCAN's least direct gap, at the zone-boundary point k = (0.5, 0.5, 0.5), is weak: its Kane energy 2|p|²/m is 0.59 eV, as a mean over polarisations (0.00 across c and 1.8 along c). The first transition at that point whose mean Kane energy is 1 eV or more lies 1.39 eV higher. But absorption is strong just above that gap, so the transition across the least direct gap doesn't describe the edge.", "Some polarisation reaches 1 per μm at 3.30 eV, and at 3.86 eV all of them do, a spread of 0.56 eV. By axis, it is first reached at 3.86 eV across c and 3.30 eV along c.", "Up to 10 eV, the mean ε₂, smoothed, has peaks of 2.6 at 3.6 eV, 7.0 at 6.5 eV and 4.2 at 9.6 eV.", "The mean index rises by 0.1030 from 656 to 486 nm, for an Abbe number of 12.6, which doesn't count, since with phonons the crystal would absorb some of that light across its indirect gap.", "Sunlight (AM1.5G) offers 9.0 mA/cm² above the band gap of 2.30 eV, of which a film 500 nm thick on a mirror, with no reflection at its front, absorbs 0.8 by direct transitions. With only the radiative loss of a perfect absorber with that gap, a film's efficiency would be 1.5%. With so indirect a gap a real film also absorbs with a phonon's help, as silicon does, and could be far more efficient."]}, "run_times": {"this_property": ["HSE06 single point with band energies, 2 runs (19 atoms, 75 k-points): 9 s (bands at 3 k-points) and 10 s (bands at 1 k-point) on 16 vCPUs (AMD EPYC).", "r²SCAN single point with independent-particle optics, 2 runs (19 atoms, 100 k-points): 8 s (1 k-point for the optics, 52 empty bands) and 1.8 min (71 empty bands) on 4 vCPUs (AMD EPYC).", "Together these used 13 vCPU-minutes."]}}